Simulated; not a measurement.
{"formula": "YMnS3", "space_group": "Pnma", "property": "lattice thermal conductivity", "of": {"temperature_K": 300}, "method": {"name": "the phonons' Boltzmann equation with three-phonon, four-phonon and isotope scattering but none by electrons or spins, and wave-like tunnelling between branches, on forces from r²SCAN", "program": "The DFT code, phono3py 4.13 and FourPhonon 1.3, with our own scripts for the force constants", "known_error": "In our test on six metals, against the lattice's part in published calculations that have the electrons' scattering, three came within 15% and three were about 2 to 4 times too high, and four carbides and nitrides that we checked for their high values were 4 to 9 times too high."}, "notes": ["The crystal is taken as perfectly ordered, and any mixing of its elements on one kind of site, as in a solid solution, would usually lower the conductivity, and greatly if their masses differ widely.", "The conductivity is a mean over directions, for the perfect lattice as it is at 0 K, whether or not that survives to this temperature.", "The force constants were fitted to the forces in 70 randomly displaced supercells, without the long-range forces of Born charges, which need a gap.", "The forces are those of the ferromagnetic state that was calculated, at 0 K. Heat that the spins carry is left out, and so is their scattering of phonons. That scattering would lower the lattice's part, above all where the spins are disordered.", "In r²SCAN the crystal has no gap, or one of under 0.1 eV. Heat that electrons carry, which is most of a good metal's, is left out, and so is their scattering of phonons. In our test, InAs, InSb and black phosphorus, whose calculated gaps are under 0.1 eV, came within 13% of their measured conductivities. Cu, TiC and θ-TaN came within 15% of the lattice's part in published calculations that have that scattering, but W was 4 times as high. Al was about 2 to 3.5 times as high as published even without it. TiN, HfN, TaC and NbC, which were checked for their high values, were 4 to 9 times as high as published lattice parts.", "The strongest bonds set the cubic forces' share, which says little of a loosely held atom.", "The carriers' medians are weighted by the heat that each mode carries, and that of the free path needn't be the product of the other two. These medians follow whichever modes still carry the heat, so more scattering can raise them.", "Branches are counted from the lowest at each wavevector.", "The phonons' mesh has 315 wavevectors, and a listed mode's share of the heat is that of all its equivalent wavevectors together. The modes nearest Γ also stand for the longer waves that the mesh misses, so their shares, and those of the lowest frequencies, depend on the mesh.", "Tunnelling between branches is in the conductivity, and is left out of the shares of the heat and of the medians.", "An element's sites are numbered in the order in which the structure lists them.", "The heat capacity and the diffusivity too are the vibrations' alone.", "The supercells' electrons are smeared by 0.2 eV, which weakens any anomaly that comes from the Fermi surface.", "Wavevectors q are in the reciprocal axes of the conventional cell.", "The remaining notes are on the crystal's structure and ground state.", "r²SCAN can give a metal moments that are too large, or that the real one lacks, and can choose the wrong order."], "caution": "The crystal's structure or ground state is in some doubt; see the notes after the results.", "structure": {"cell": {"a": 7.06, "b": 8.928, "c": 6.213}, "sites": [["Y", "4c", 0.1117, 0.25, 0.4582], ["Mn", "4a", 0, 0, 0], ["S", "4c", 0.4681, 0.25, 0.6303], ["S", "8d", 0.1735, 0.5576, 0.6848]], "relaxed_in": "r²SCAN", "starting_structure": "a calculated one from the Alexandria database"}, "values": {"conductivity_W_per_m_K": 1.7, "conductivity_by_axis_W_per_m_K": {"a": 1.6, "b": 1.9, "c": 1.6}, "isotopically_pure_conductivity_W_per_m_K": 1.7, "conductivity_in_100_nm_grains_W_per_m_K": 1.4, "conductivity_by_axis_within_one_100_nm_grain_W_per_m_K": {"a": 1.4, "b": 1.6, "c": 1.3}, "frequency_below_which_heat_is_carried_in_100_nm_grains_cm-1": {"50%": 64, "90%": 227}, "percent_of_heat_by_the_lowest_three_branches_in_100_nm_grains": 48, "lattice_thermal_diffusivity_mm2_per_s": 0.88, "isochoric_heat_capacity_MJ_per_m3_K": 1.94, "heat_carriers": {"median_free_path_nm": 12, "median_speed_km_per_s": 2.5, "median_lifetime_ps": 4.1, "percent_of_heat_capacity_that_carries_half_the_heat": 0.71}, "frequency_below_which_heat_is_carried_cm-1": {"50%": 51, "90%": 208}, "percent_of_heat_by_frequency_cm-1": {"0 to 50": 50, "50 to 100": 24, "100 to 150": 9, "150 to 200": 5, "200 to 250": 6, "250 to 300": 4, "over 300": 2}, "percent_of_heat_by_branch": {"1": 17, "2": 22, "3": 18, "4": 9, "5": 3, "6": 2, "7 to 60": 30}, "modes_that_carry_the_most_heat": [{"branch": 3, "at": "q = (0, 0, 1/9)", "equivalent_wavevectors": 2, "frequency_cm-1": 31, "speed_km_per_s": 5.1, "lifetime_ps": 32, "percent_of_heat": 6.1}, {"branch": 3, "at": "q = (0, 1/5, 0)", "equivalent_wavevectors": 2, "frequency_cm-1": 41, "speed_km_per_s": 5.3, "lifetime_ps": 11, "percent_of_heat": 3.0}, {"branch": 2, "at": "q = (1/7, 0, 0)", "equivalent_wavevectors": 2, "frequency_cm-1": 23, "speed_km_per_s": 3.4, "lifetime_ps": 28, "percent_of_heat": 2.9}, {"branch": 3, "at": "q = (0, 1/5, 1/9)", "equivalent_wavevectors": 4, "frequency_cm-1": 50, "speed_km_per_s": 4.9, "lifetime_ps": 7.3, "percent_of_heat": 2.8}, {"branch": 2, "at": "q = (0, 1/5, 0)", "equivalent_wavevectors": 2, "frequency_cm-1": 25, "speed_km_per_s": 3.3, "lifetime_ps": 24, "percent_of_heat": 2.6}, {"branch": 4, "at": "q = (1/7, 1/5, 1/9)", "equivalent_wavevectors": 8, "frequency_cm-1": 64, "speed_km_per_s": 4.7, "lifetime_ps": 4.1, "percent_of_heat": 2.5}, {"branch": 4, "at": "q = (1/7, 1/5, 0)", "equivalent_wavevectors": 4, "frequency_cm-1": 58, "speed_km_per_s": 5.4, "lifetime_ps": 5.1, "percent_of_heat": 2.4}, {"branch": 1, "at": "q = (0, 1/5, 1/9)", "equivalent_wavevectors": 4, "frequency_cm-1": 27, "speed_km_per_s": 2.7, "lifetime_ps": 19, "percent_of_heat": 2.2}], "heat_capacity_weighted_anharmonic_linewidth_percent_of_frequency": 3.2, "cubic_forces_at_classical_thermal_displacements_percent_of_harmonic": 18, "four_phonon_percent_of_heat_carrying_phonons_scattering": 11, "tunnelling_percent_of_conductivity": 20}, "ground_state": {"method": "r²SCAN", "program": "dft", "energy_above_hull_meV_per_atom": 15, "magnetic_order": "ferromagnetic"}, "notes_on_the_results": {"notes": ["The conductivity would be 10% higher without four-phonon scattering, and unchanged in the relaxation-time approximation.", "Our own correction for the longest sound waves, which phono3py's mesh samples poorly, gives 12% of the conductivity.", "The grains' walls are taken to scatter every phonon. The conductivity in grains includes 0.34 W/(m K) of tunnelling, which was calculated again with the walls' scattering added to the modes' widths. The values by axis within one grain include tunnelling.", "Tunnelling isn't calculated again for the mean values without four-phonon scattering and with one isotope of each element, but is held at 0.34 W/(m K).", "By the fitted force constants, the lowest optical mode at Γ is 52 cm⁻¹, with 42% of its kinetic energy on Y, 30% on Mn and 27% on S (25% on S2); and the lowest mode of the waves that double the cell, at q = (0, 1/2, 0), is 43 cm⁻¹, moving the atoms mostly along c, with 40% of its kinetic energy on Y, 34% on S (25% on S2) and 26% on Mn. A mode can be low because its atoms are heavy, so these shares needn't show which atom is held most loosely.", "A separate calculation of its harmonic spectrum, by frozen waves, found no imaginary mode at its own wavevectors.", "The remaining notes are on the crystal's structure and ground state.", "The gap depends on the magnetic order: on the k-points of the final runs in r²SCAN, an order with opposed spins at +9.5 meV per Mn has a gap of about 0.3 eV, where the given order has none.", "The ground state's bands, in r²SCAN, touch or overlap only slightly, and that functional can close a real gap."]}, "run_times": {"this_property": ["Drawing of randomly displaced supercells: 3 s on 4 vCPUs (AMD EPYC).", "r²SCAN single point, 74 runs (spin-polarised): from 43 s (60 atoms, 18 k-points) to 5.0 min (100 atoms, 40 k-points) on 16 vCPUs (AMD EPYC), summing to 1.9 h.", "phono3py and FourPhonon, phonon Boltzmann transport with three-phonon scattering and randomly sampled four-phonon processes, after a fit of force constants to given forces (20 atoms, 315 three-phonon q-points): 4.8 min on 16 vCPUs (AMD EPYC).", "Together these used 32 vCPU-hours."]}}